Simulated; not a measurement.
{"formula": "C4H6N11NaO2", "space_group": "C2/c", "property": "Seebeck coefficient against doping and temperature", "of": {"carriers": "electrons"}, "method": {"name": "Boltzmann equation at a constant relaxation time, on HSE06's bands with spin–orbit coupling, as our own script fitted them to its levels and r²SCAN's", "program": "The DFT code and BoltzTraP2 26.3.1", "known_error": "In our only tests with gaps over 1 eV in r²SCAN, on three oxides and TiCoSb, whose gaps reach 2.2 eV, it fell short of all 14 measured coefficients, typically by a third."}, "notes": ["BoltzTraP2 interpolated the bands from 133 k-points that symmetry leaves distinct, and misses further points near the edges by about 2 meV.", "Each mass is that of one parabolic band with as many electrons and the same conductivity or Seebeck coefficient.", "The values without an axis are for grains of all orientations side by side. In so low a symmetry the axes are the conductivity's principal ones, which are found anew at each doping and temperature.", "While one sign of carrier conducts, the coefficient depends on how the relaxation time changes with energy, and not on its length. The second set of values has scattering in proportion to the density of states, which in doped crystals missed measurements by more, nearly always falling short, and sometimes had the wrong sign.", "The highest power factor is sought among the dopings of 10¹⁷ to 10²¹ per cm³ that give the coefficient the carriers' own sign, and leave the Fermi level within 0.5 eV of the gap.", "Doping only moves the Fermi level in the static crystal's bands, which is crude at 10²¹ per cm³. Phonon drag and polarons are left out, and whether the crystal can be so doped or so heated isn't calculated.", "The remaining notes are on the crystal's structure and ground state.", "The gap in r²SCAN+rVV10 is typically 20 to 30% too narrow, by our tests."], "structure": {"cell": {"a": 16.09, "b": 9.096, "c": 6.927, "beta": 106.01}, "sites": [["Na", "4e", 0, 0.0707, 0.25], ["C", "8f", 0.0578, 0.4394, 0.3556], ["C", "8f", 0.1983, 0.4683, 0.6122], ["O", "8f", 0.0748, 0.1132, 0.9842], ["N", "4e", 0, 0.3441, 0.25], ["N", "8f", 0.039, 0.419, 0.8219], ["N", "8f", 0.132, 0.3906, 0.4981], ["N", "8f", 0.1421, 0.2483, 0.5548], ["N", "8f", 0.2125, 0.2429, 0.6984], ["N", "8f", 0.2492, 0.3775, 0.739], ["H", "8f", 0.0666, 0.2147, 0.9364], ["H", "8f", 0.1354, 0.1073, 0.0611], ["H", "8f", 0.208, 0.4152, 0.1028]], "relaxed_in": "r²SCAN+rVV10", "starting_structure": "a measured one from the Crystallography Open Database"}, "values": {"net_doping_per_cm3": [1e+18, 1e+19, 1e+20, 1e+21], "seebeck_coefficient_microvolt_per_K": {"300 K": [-693, -494, -297, -112], "600 K": [-749, -550, -352, -152], "900 K": [-772, -574, -375, -173]}, "seebeck_coefficient_with_scattering_by_density_of_states_microvolt_per_K": {"300 K": [-656, -458, -262, -85], "600 K": [-726, -528, -330, -136], "900 K": [-758, -559, -361, -162]}, "seebeck_coefficient_by_axis_microvolt_per_K": {"best conducting": {"300 K": [-694, -496, -298, -114], "600 K": [-751, -552, -354, -154], "900 K": [-773, -574, -376, -174]}, "second": {"300 K": [-687, -488, -291, -99], "600 K": [-738, -540, -341, -140], "900 K": [-765, -567, -368, -167]}, "third": {"300 K": [-706, -508, -313, -133], "600 K": [-767, -569, -370, -170], "900 K": [-786, -588, -389, -186]}}, "conductivity_over_relaxation_time_1e18_per_ohm_m_s": {"300 K": [0.0093, 0.093, 0.91, 8.1], "600 K": [0.0072, 0.072, 0.71, 6.4], "900 K": [0.0057, 0.057, 0.56, 5.0]}, "conductivity_over_relaxation_time_by_axis_1e18_per_ohm_m_s": {"best conducting": {"300 K": [0.019, 0.19, 1.9, 17], "600 K": [0.015, 0.15, 1.5, 13], "900 K": [0.012, 0.12, 1.2, 11]}, "second": {"300 K": [0.0071, 0.071, 0.7, 5.9], "600 K": [0.0051, 0.051, 0.51, 4.3], "900 K": [0.0039, 0.039, 0.38, 3.3]}, "third": {"300 K": [0.0016, 0.016, 0.16, 1.6], "600 K": [0.0014, 0.014, 0.14, 1.4], "900 K": [0.0012, 0.012, 0.12, 1.1]}}, "fermi_level_above_the_conduction_band_bottom_eV": {"300 K": [-0.15, -0.09, -0.03, 0.06], "600 K": [-0.35, -0.23, -0.11, 0.03], "900 K": [-0.57, -0.39, -0.21, -0.02]}, "conductivity_mass_in_electron_masses": {"300 K": [3.0, 3.0, 3.1, 3.5], "600 K": [3.9, 3.9, 4.0, 4.4], "900 K": [5.0, 5.0, 5.0, 5.6]}, "seebeck_mass_in_electron_masses": {"300 K": [4.7, 4.7, 4.6, 4.1], "600 K": [3.6, 3.6, 3.6, 3.1], "900 K": [2.9, 2.9, 2.9, 2.5]}, "highest_power_factor_over_relaxation_time_1e10_W_per_m_K2_s": {"300 K": 12, "600 K": 16, "900 K": 15}, "doping_at_that_power_factor_per_cm3": {"300 K": 5e+20, "600 K": 7e+20, "900 K": 8e+20}, "seebeck_coefficient_at_that_power_factor_microvolt_per_K": {"300 K": -168, "600 K": -189, "900 K": -197}, "gap_of_these_bands_eV": 4.15}, "ground_state": {"method": "r²SCAN+rVV10", "program": "dft", "energy_above_hull_meV_per_atom": 284, "magnetic_order": "none"}, "notes_on_the_results": {"notes": ["The bands are r²SCAN's, corrected by a fit to HSE06's own levels at 34 k-points. Near the edges the fit misses a point that is left out of it by about 2 meV, on average.", "The bands have a gap of 4.15 eV, against a gap of 3.28 eV in r²SCAN with spin–orbit coupling.", "Within 0.3 eV of their bottom, the conduction bands have minima at the zone-boundary point k = (1, 0, 0) (one valley). Here k is in the reciprocal axes of the conventional cell. Valleys with a barrier of under 15 meV between them count as one.", "The remaining notes are on the crystal's structure and ground state.", "Its volume ends 5% smaller than in the measured structure from which it began. The calculation leaves out thermal and zero-point expansion."]}, "run_times": {"this_property": ["r²SCAN single point, 2 runs (48 atoms): 9 s (24 k-points) and 16 s (80 k-points) on 16 vCPUs (AMD EPYC).", "r²SCAN single point with band energies, 3 runs (48 atoms, 24 k-points): from 11 s (bands at 26 k-points) to 20 s (bands at 64 k-points) on 16 vCPUs (AMD EPYC), summing to 42 s.", "r²SCAN+SOC single point with band energies, 6 runs (48 atoms, 24 k-points): from 13 s (bands at 4 k-points) to 2.1 min (bands at 67 k-points) on 16 vCPUs, summing to 5.8 min.", "Gaussian-process model of a hybrid's correction to the bands, 3 runs: 1 to 2 s each on 4 vCPUs (AMD EPYC), summing to 5 s.", "HSE06+SOC single point with band energies, 4 runs (48 atoms, 9 k-points, light settings): from 2.6 min to 4.1 min (both of those: bands at 9 k-points) on 32 vCPUs (Intel Xeon), summing to 14 min.", "BoltzTraP2, band interpolation and Boltzmann transport (48 atoms, 7 bands, 133 irreducible k-points): 4 s on 4 vCPUs (AMD EPYC).", "BoltzTraP2, band interpolation and search for valleys (48 atoms, 7 bands, 133 irreducible k-points): 3 s on 4 vCPUs (AMD EPYC).", "Together these used 9.3 vCPU-hours."]}}